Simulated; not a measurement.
{"formula": "NaMnPuBr6", "space_group": "P-31c", "property": "band gap", "method": {"name": "HSE06, without phonons or spin–orbit coupling", "program": "dft", "known_error": "We have no test on such magnets, and in our tests on four magnetic dioxides of actinides HSE06 missed the measured gap by 0.3 eV on average."}, "notes": ["The least direct gap is taken within one spin.", "Excitations within a partly filled d shell can absorb light far below this gap.", "Spin–orbit coupling, which is left out, splits a partly filled f shell, and may change this gap markedly.", "The remaining notes are on the crystal's structure and ground state.", "A partly filled 5f shell has several states in r²SCAN, and a calculation can end in one that is up to 0.1 eV per atom above the lowest, with another gap and another ranking of the magnetic orders.", "r²SCAN puts the filled 5f levels of plutonium too high and the empty ones too low, so the real gap may be much wider than r²SCAN's, as it was by 1.5 to 2 eV in our tests of three dioxides.", "r²SCAN+U+rVV10 can choose the wrong magnetic order, or give one to a crystal that really has none."], "caution": "The crystal's structure or ground state is in some doubt; see the notes after the results.", "values": {"band_gap_eV": 3.36, "gap_type": "indirect", "valence_top_at": "A", "conduction_bottom_at": "L", "least_direct_gap_eV": 3.4, "least_direct_gap_at": "A", "band_gap_with_spin_orbit_eV": null, "sizes_of_the_largest_moments_within_atomic_spheres_μB": {"Pu": 4.79, "Mn": 4.56}}, "structure": {"cell": {"a": 7.054, "c": 12.806}, "sites": [["Na", "2b", 0, 0, 0], ["Mn", "2c", "1/3", "2/3", 0.25], ["Pu", "2d", "2/3", "1/3", 0.25], ["Br", "12i", 0.0195, 0.3584, 0.1275]], "relaxed_in": "r²SCAN+U+rVV10 (U = 1.7 eV on Mn)", "starting_structure": "a calculated one from the Alexandria database"}, "ground_state": {"method": "r²SCAN+U+rVV10", "program": "dft", "energy_above_hull_meV_per_atom": 29, "band_gap_eV": 1.07, "band_gap_with_spin_orbit_eV": 0.94, "magnetic_order": "ferrimagnetic"}, "notes_on_the_results": {"notes": ["Both edges belong to the spin of the positive moments.", "HSE06 with spin–orbit coupling isn't set up here for magnets. The change that the coupling makes in r²SCAN+U+rVV10 would leave a gap of 3.23 eV, but what it does to this partly filled shell there needn't hold in HSE06.", "The remaining notes are on the crystal's structure and ground state.", "The ground state's moments on plutonium are the spins alone, without the orbital moments that spin–orbit coupling brings. The real moments on plutonium, and their order, may be quite different, or they may vanish.", "Its opposed Mn and Pu moments are equal, as in an antiferromagnet, and it counts as ferrimagnetic only because the cell that was calculated lacks the symmetry that relates their sites in the structure that is given.", "A distortion to a lower symmetry shifts atoms by up to 0.03 Å, which is averaged out in the structure that is given."]}, "run_times": {"this_property": ["HSE06 single point with band energies (18 atoms, 18 k-points, bands at 5 k-points, spin-polarised): 12 min on 16 vCPUs (AMD EPYC).", "HSE06 single point with band energies (18 atoms, 18 k-points, bands at 5 k-points, spin-polarised): 29 min on 32 vCPUs (Intel Xeon).", "PBEsol+U single point, 2 runs (18 atoms, 4 k-points, spin-polarised): 33 to 36 s each on 4 vCPUs (Intel Xeon).", "PBEsol+U search for the lowest filling of the orbitals (18 atoms, 4 k-points, spin-polarised, light settings): 6.5 min on 4 vCPUs (Intel Xeon).", "Together these used 19 vCPU-hours."]}}